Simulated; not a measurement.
{"material": "amorphous SiO₂/largely crystalline HfO₂ with an oxide layer of 75% V and 25% Dy", "family": "dipole layers between amorphous silica and largely crystalline hafnia", "design": {"dopant": "V", "codopant": "Dy", "share": 25}, "added_cations_1e14_per_cm2": {"Dy": 1.81, "V": 5.44}, "method": "Learned potentials made this structure. NEP89 quenched the two films, and PET-MAD relaxed them, and then, with every mass set to 25 u, melted the middle of the stack at 5000 K, held it at 3200 K for 4.5 ps, cooled it to 1400 K in 9 ps and then to 100 K, and relaxed it. r²SCAN in our DFT code at 500 eV (PAW, Γ point, dipole correction) then relaxed it for up to 12 steps, towards 0.12 eV/Å. Atoms tagged 0 stayed where the potentials put them, and those tagged 2 moved as one body. The undoped stacks' and crystalline oxides' values were calculated beforehand in our DFT code, with the same PAW files. A threshold shift is the vacuum step of a blank, which is the same stack with a layer of HfO₂, less this stack's. The learned potential is poor for open 4f shells, so it melted Y in place of Dy, and only the DFT relaxation tells the two apart. There Dy is trivalent, with its 4f electrons held in the core, so their levels are left out of the gap.", "check_against_measurements": "This method missed its check: for six elements, differences between mean shifts were 0.32 V off, where 0.25 was allowed and predicting no change gives 0.44. That supports a large change's direction, and not its size. The other quantities are unchecked. Measured with Dy alone, in other stacks: about −0.25 V from a 1 nm cap, of which an unknown share reached the interface (Van Elshocht et al., Journal of Vacuum Science and Technology B 27, 209, 2009). No measured shift was compared for V.", "limits": "There is no silicon channel, gate metal or fixed charge, and the layer was put at the interface by hand. The potentials have no explicit long-range electrostatics. PET-MAD's energies favour large dipoles more than r²SCAN's do, so it probably exaggerates differences between layers. The slab's free faces can set its gap. The melt's height is fixed by an assumed volume for each oxide, which the added thickness mostly repeats.", "note": "This is one small glass. Its step scatters from glass to glass by 0.6 to 1.2 V, depending on the layer, so only the mean of many is a prediction. A state's shares are as our DFT code divides it among the atoms, and another division would give other shares.", "caution": "Some of these results are doubtful; see the notes after them.", "zero_of_the_shifts": "The blank only adds HfO₂ to HfO₂, which should shift nothing, yet its vacuum step lies 0.26 ± 0.05 V from that of the stack with no layer, for an unknown cause. So the zero of these shifts is unsure by about that much, and those from the blank were mostly more negative than the measured ones. This layer's mean shift is negative from the blank and positive from the stack with no layer, so the calculation doesn't show which way it moves a threshold.", "threshold_shift_of_all_cells_V": {"mean": -0.246, "standard_error": 0.07, "cells": 124, "mean_from_the_stack_with_no_layer": 0.017}, "r2SCAN": {"vacuum_step_hafnia_less_silica_eV": -1.588, "slab_gap_eV": 2.085, "highest_filled_state_shares": {"O": 0.94, "Si": 0.01, "Hf": 0.02, "Dy": 0.02, "V": 0.01}, "lowest_empty_state_shares": {"O": 0.24, "Si": 0.0, "Hf": 0.03, "Dy": 0.0, "V": 0.72}, "threshold_shift_V": 0.2, "largest_force_left_eV_per_angstrom": 0.08, "dopants": {"Dy": {"effective_coordination_number": 6.35, "oxygen_bond_angstrom": 2.283, "share_of_its_oxygens_on_Si": 0.21, "share_of_its_oxygens_on_Hf": 0.71}, "V": {"effective_coordination_number": 3.96, "oxygen_bond_angstrom": 1.728, "share_of_its_oxygens_on_Si": 0.04, "share_of_its_oxygens_on_Hf": 0.78}}, "Si_O_Si_bridges": 46, "oxygens_on_one_Si": 4, "O_O_bonds": 0}, "structure_from_the_learned_potentials": {"cell_angstrom": [10.5, 10.5, 30.0], "elements": "O O O Si O O Si Si O O O O O O Si O O Si Si O O O Si O O Si Si Si Si O O O Si Si O O O O O O O O O Si O Si O O O O O O Si Si Si O Si O Si O Si O O Si O Si Si O O O O O O O Hf O O O Hf O O O Hf O O O O Hf Hf Hf O Hf Hf Hf O Hf Hf O Hf O Hf Hf O O O Hf Hf O O O O O Hf O O O Hf O O O Hf Hf O Hf O Hf Hf O O O O O O O O O Hf O O O O O O O O Dy O O O O O V V O O O V O V O O O O V Dy O O V O O", "tags": "00101011101100111000011000001111010101111000110011001100011111110000110021212221121112122211212111211121221221111212221222212111111222112222121211111111111111111111111111", "positions_angstrom": [[1.993, 1.491, 8.945], [4.124, 2.274, 7.548], [1.146, 9.653, 12.054], [9.264, 4.665, 6.023], [9.07, 9.19, 10.328], [5.684, 2.677, 5.516], [4.485, 10.089, 9.567], [3.847, 3.727, 11.314], [7.878, 0.893, 10.305], [8.797, 4.752, 7.578], [5.671, 8.213, 13.025], [0.991, 5.72, 9.777], [2.145, 7.383, 8.008], [10.11, 0.345, 8.7], [6.428, 5.225, 10.722], [9.722, 8.109, 12.625], [3.576, 3.504, 9.744], [0.971, 0.713, 7.937], [4.201, 2.12, 5.942], [4.209, 0.537, 5.58], [8.827, 8.846, 6.033], [3.726, 10.388, 12.411], [8.664, 10.402, 9.314], [0.707, 1.694, 6.654], [6.186, 9.282, 6.012], [2.077, 8.446, 6.775], [9.853, 7.606, 6.343], [4.667, 9.713, 6.401], [4.746, 1.069, 11.875], [3.443, 7.913, 11.729], [7.905, 5.088, 11.401], [6.65, 4.717, 9.182], [0.854, 7.152, 8.972], [8.908, 3.792, 11.277], [7.365, 2.613, 7.647], [5.326, 4.333, 11.478], [4.688, 10.034, 7.989], [2.942, 9.733, 9.985], [0.891, 6.276, 12.457], [0.794, 8.138, 10.226], [6.967, 9.941, 14.674], [10.065, 7.369, 7.969], [2.804, 2.816, 5.369], [7.881, 3.848, 8.565], [4.802, 1.033, 10.229], [7.859, 1.089, 11.946], [1.689, 9.894, 7.38], [1.978, 3.761, 7.646], [10.468, 4.07, 11.575], [5.83, 6.697, 10.841], [3.549, 8.567, 6.1], [7.71, 10.076, 8.036], [2.733, 9.387, 11.561], [1.133, 5.168, 11.317], [2.926, 2.761, 8.515], [8.186, 3.61, 5.35], [1.425, 3.113, 6.26], [5.43, 9.077, 10.413], [10.319, 8.858, 11.292], [8.955, 0.166, 12.656], [5.103, 7.949, 11.552], [8.326, 2.629, 12.2], [3.921, 2.41, 12.237], [10.276, 6.788, 13.476], [9.304, 6.249, 5.607], [7.235, 2.443, 6.025], [7.643, 9.903, 6.426], [7.726, 0.898, 5.734], [8.858, 3.337, 9.721], [2.592, 4.632, 11.738], [0.268, 4.088, 5.69], [0.856, 7.983, 5.791], [8.311, 4.901, 24.597], [9.655, 8.376, 20.966], [1.767, 3.148, 24.221], [6.912, 2.633, 20.086], [8.308, 1.402, 24.593], [0.295, 10.15, 22.836], [9.682, 8.399, 23.122], [9.019, 0.646, 15.672], [5.089, 10.013, 19.171], [0.293, 3.151, 22.834], [3.344, 10.178, 20.283], [6.299, 6.469, 15.09], [2.885, 6.312, 19.426], [3.018, 10.156, 22.638], [10.318, 3.561, 19.054], [1.767, 10.149, 24.223], [1.768, 6.648, 24.217], [7.018, 6.649, 24.225], [1.413, 2.738, 17.288], [2.234, 2.794, 20.834], [4.433, 8.401, 23.12], [10.491, 10.186, 20.316], [3.062, 8.401, 24.589], [0.071, 1.175, 16.929], [8.805, 6.723, 20.126], [4.189, 8.313, 20.971], [7.014, 3.148, 24.222], [9.557, 1.414, 20.982], [5.181, 3.352, 19.606], [4.884, 6.589, 20.008], [0.618, 1.4, 24.65], [9.29, 4.992, 21.105], [3.062, 4.898, 24.588], [9.681, 1.399, 23.122], [5.534, 8.407, 14.994], [5.87, 8.403, 24.65], [5.543, 3.148, 22.832], [1.08, 0.302, 15.587], [4.067, 1.615, 20.907], [1.551, 4.664, 20.785], [8.713, 3.182, 20.458], [3.02, 6.651, 22.634], [1.675, 8.903, 20.368], [5.546, 6.651, 22.835], [4.429, 1.398, 23.122], [0.62, 4.902, 24.647], [4.955, 2.028, 17.981], [8.269, 10.15, 22.639], [7.016, 10.149, 24.222], [9.679, 4.9, 23.122], [8.312, 8.399, 24.595], [1.542, 4.792, 18.578], [0.62, 8.397, 24.648], [1.661, 6.895, 20.812], [10.408, 7.365, 16.87], [8.148, 4.716, 18.84], [4.597, 4.814, 21.022], [5.462, 4.993, 18.615], [8.838, 7.279, 18.149], [8.268, 6.649, 22.639], [0.296, 6.649, 22.828], [5.869, 4.899, 24.647], [0.123, 5.272, 17.05], [6.274, 0.967, 12.405], [4.432, 4.899, 23.118], [5.867, 1.399, 24.648], [3.014, 3.145, 22.635], [3.06, 1.401, 24.598], [4.676, 7.378, 18.01], [8.265, 3.153, 22.638], [9.252, 8.739, 15.899], [5.548, 10.15, 22.829], [6.926, 3.974, 14.183], [10.276, 9.905, 14.2], [0.426, 7.307, 14.846], [9.023, 5.809, 13.745], [2.796, 5.489, 16.991], [2.827, 0.472, 18.282], [0.345, 6.432, 19.389], [7.833, 9.877, 16.086], [7.561, 5.327, 14.664], [10.226, 10.411, 18.425], [1.574, 0.946, 20.593], [3.729, 7.594, 15.485], [3.048, 1.975, 17.426], [7.152, 0.352, 17.496], [5.444, 0.297, 17.715], [4.826, 10.022, 16.373], [3.439, 1.835, 15.908], [6.84, 6.967, 19.875], [9.039, 2.702, 16.997], [9.261, 4.208, 17.613], [6.823, 6.443, 17.549], [8.18, 5.126, 16.307], [1.738, 7.97, 17.378], [3.23, 7.119, 17.039], [3.043, 3.344, 19.065], [6.841, 8.423, 16.614]]}, "structure_after_r2SCAN": {"cell_angstrom": [10.5, 10.5, 30.0], "elements": "O O O Si O O Si Si O O O O O O Si O O Si Si O O O Si O O Si Si Si Si O O O Si Si O O O O O O O O O Si O Si O O O O O O Si Si Si O Si O Si O Si O O Si O Si Si O O O O O O O Hf O O O Hf O O O Hf O O O O Hf Hf Hf O Hf Hf Hf O Hf Hf O Hf O Hf Hf O O O Hf Hf O O O O O Hf O O O Hf O O O Hf Hf O Hf O Hf Hf O O O O O O O O O Hf O O O O O O O O Dy O O O O O V V O O O V O V O O O O V Dy O O V O O", "tags": "00101011101100111000011000001111010101111000110011001100011111110000110021212221121112122211212111211121221221111212221222212111111222112222121211111111111111111111111111", "positions_angstrom": [[1.993, 1.491, 8.945], [4.124, 2.274, 7.548], [1.172, 9.709, 12.025], [9.264, 4.665, 6.023], [9.066, 9.23, 10.334], [5.684, 2.677, 5.516], [4.5, 10.121, 9.559], [3.835, 3.788, 11.304], [7.885, 0.943, 10.283], [8.797, 4.752, 7.578], [5.748, 8.365, 13.013], [0.966, 5.746, 9.813], [2.145, 7.383, 8.008], [10.11, 0.345, 8.7], [6.439, 5.269, 10.714], [9.732, 8.219, 12.609], [3.545, 3.534, 9.745], [0.971, 0.713, 7.937], [4.201, 2.12, 5.942], [4.209, 0.537, 5.58], [8.827, 8.846, 6.033], [3.74, 10.453, 12.409], [8.657, 10.426, 9.306], [0.707, 1.694, 6.654], [6.186, 9.282, 6.012], [2.077, 8.446, 6.775], [9.853, 7.606, 6.343], [4.667, 9.713, 6.401], [4.742, 1.138, 11.847], [3.492, 7.973, 11.759], [7.917, 5.144, 11.392], [6.662, 4.74, 9.183], [0.854, 7.152, 8.972], [8.906, 3.841, 11.276], [7.365, 2.613, 7.647], [5.322, 4.376, 11.448], [4.688, 10.034, 7.989], [2.966, 9.753, 9.988], [0.861, 6.322, 12.506], [0.8, 8.173, 10.206], [6.91, 10.276, 14.628], [10.065, 7.369, 7.969], [2.804, 2.816, 5.369], [7.881, 3.848, 8.565], [4.792, 1.078, 10.204], [7.851, 1.159, 11.92], [1.689, 9.894, 7.38], [1.978, 3.761, 7.646], [10.459, 4.11, 11.615], [5.865, 6.747, 10.886], [3.549, 8.567, 6.1], [7.71, 10.076, 8.036], [2.764, 9.433, 11.564], [1.116, 5.217, 11.36], [2.926, 2.761, 8.515], [8.186, 3.61, 5.35], [1.425, 3.113, 6.26], [5.463, 9.125, 10.399], [10.343, 8.918, 11.263], [8.963, 0.261, 12.632], [5.154, 8.024, 11.565], [8.289, 2.701, 12.202], [3.904, 2.466, 12.219], [10.253, 6.925, 13.487], [9.304, 6.249, 5.607], [7.235, 2.443, 6.025], [7.643, 9.903, 6.426], [7.726, 0.898, 5.734], [8.869, 3.366, 9.727], [2.59, 4.7, 11.75], [0.268, 4.088, 5.69], [0.856, 7.983, 5.791], [8.298, 5.307, 24.577], [9.649, 8.771, 20.94], [1.754, 3.554, 24.201], [6.909, 3.043, 20.074], [8.296, 1.808, 24.572], [0.283, 10.556, 22.815], [9.669, 8.805, 23.102], [9.018, 0.971, 15.561], [5.138, 10.418, 19.213], [0.281, 3.557, 22.813], [3.352, 10.573, 20.273], [6.23, 6.708, 15.123], [2.881, 6.709, 19.4], [3.006, 10.562, 22.617], [10.336, 3.928, 19.036], [1.755, 10.555, 24.203], [1.755, 7.054, 24.196], [7.006, 7.055, 24.204], [1.412, 3.032, 17.23], [2.223, 3.192, 20.814], [4.421, 8.807, 23.099], [10.49, 10.587, 20.295], [3.049, 8.807, 24.569], [0.059, 1.5, 16.846], [8.801, 7.114, 20.105], [4.175, 8.694, 20.95], [7.002, 3.554, 24.201], [9.556, 1.813, 20.963], [5.165, 3.715, 19.585], [4.879, 6.966, 19.979], [0.606, 1.806, 24.629], [9.272, 5.388, 21.082], [3.049, 5.304, 24.567], [9.669, 1.805, 23.101], [5.548, 8.682, 14.967], [5.858, 8.809, 24.629], [5.531, 3.554, 22.811], [1.088, 0.594, 15.549], [4.067, 2.032, 20.889], [1.549, 5.066, 20.772], [8.715, 3.574, 20.438], [3.007, 7.057, 22.613], [1.672, 9.306, 20.345], [5.533, 7.057, 22.814], [4.416, 1.804, 23.101], [0.608, 5.308, 24.627], [4.963, 2.405, 17.956], [8.257, 10.556, 22.618], [7.004, 10.555, 24.201], [9.667, 5.306, 23.102], [8.299, 8.805, 24.575], [1.541, 5.184, 18.564], [0.608, 8.803, 24.628], [1.666, 7.302, 20.788], [10.394, 7.706, 16.861], [8.15, 5.078, 18.812], [4.585, 5.2, 21.0], [5.443, 5.363, 18.607], [8.824, 7.626, 18.118], [8.255, 7.055, 22.619], [0.283, 7.055, 22.807], [5.857, 5.305, 24.626], [0.12, 5.604, 17.037], [6.266, 1.041, 12.363], [4.42, 5.305, 23.097], [5.855, 1.805, 24.628], [3.002, 3.551, 22.614], [3.048, 1.807, 24.577], [4.676, 7.758, 17.965], [8.253, 3.559, 22.617], [9.279, 9.086, 15.879], [5.535, 10.556, 22.808], [6.884, 4.19, 14.25], [10.33, 10.101, 14.167], [0.385, 7.503, 14.846], [8.962, 5.996, 13.75], [2.783, 5.863, 16.977], [2.886, 0.809, 18.298], [0.343, 6.823, 19.363], [7.822, 10.231, 16.012], [7.494, 5.573, 14.677], [10.242, 10.799, 18.403], [1.569, 1.344, 20.582], [3.701, 7.959, 15.444], [3.048, 2.303, 17.405], [7.152, 0.686, 17.429], [5.442, 0.651, 17.716], [4.836, 10.293, 16.429], [3.463, 2.085, 15.904], [6.836, 7.342, 19.825], [9.046, 3.034, 16.986], [9.26, 4.548, 17.59], [6.825, 6.771, 17.533], [8.18, 5.445, 16.298], [1.726, 8.346, 17.349], [3.218, 7.496, 17.007], [3.009, 3.713, 19.026], [6.886, 8.727, 16.526]]}, "notes_on_the_results": {"known_limit": "Where our DFT code holds a lanthanide's 4f shell in the core, it uses pslibrary's PAW files with an added f projector. That projector was set by agreement with VASP, so a repeat in VASP isn't wholly independent. "}, "run_times": ["melt and quench of 2 cells with the learned potential PET-MAD, 64 runs (170 atoms): 2,067 to 5,485 s each on 4 vCPUs (AMD EPYC, Intel Xeon).", "r²SCAN relaxation in our DFT code, 127 runs (170 atoms): 118 to 1,572 s each on 16 vCPUs (AMD EPYC, Intel Xeon).", "HSE06 single point in our DFT code, 4 runs (170 atoms): 917 to 1,765 s each on 16 vCPUs (AMD EPYC, Intel Xeon)."]}